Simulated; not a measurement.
{"property": "XPS core-level shifts at a defect", "host": "In₀.₅Ga₀.₅As, with In and Ga in alternate (001) planes (the real alloy is mostly random)", "formula": "InGaAs2", "space_group": "P-4m2", "defect": "Ru on a site of Ga", "symbol": "Ru_Ga(+1)", "charge": 1, "series": ["Core-level shifts of the host's atoms around a guest on a site of Ga in In₀.₅Ga₀.₅As, with In and Ga in alternate (001) planes (the real alloy is mostly random)"], "method": "Every value is calculated by DFT, and not measured, in the plane-wave PAW program VASP 6.6.1. The cell has 216 sites, on a lattice from r²SCAN in our DFT code, with one mean-value k-point, a cutoff of 410 eV, a finer grid for the density than usual and the PAW files As_GW, Ga_GW, In and Ru_pv. The Ga that gets a hole has Ga_d_GW instead, whose d shell is in the valence, both with the hole and without, but not in the relaxation or the table of atoms. The In that gets a hole has In_d instead, whose d shell is in the valence, both with the hole and without, but not in the relaxation or the table of atoms. The start is the lowest state of this charge in an earlier search of many sites, shapes and spins, in r²SCAN and HSE06. Its relaxation is in the meta-GGA r²SCAN, as a closed shell. That state's bonds, charges and core levels are used to choose at most three atoms, within 5.5 Å of the defect. On that structure, r²SCAN, the screened hybrid HSE06 and the GGA PBEsol give each one's binding energy as the difference of two total energies (ΔSCF), without and with a whole core hole. Its electron leaves the cell, the valence electrons relax, and the atoms and the other core electrons are held. The hole has no spin, and there is no spin–orbit coupling. Such an energy holds a constant of the PAW file, so only its shift is given, from a reference in the same supercell. Our own code aligns each cell with the perfect one by its far atoms' core levels, and takes out the potential of a charged defect's images, as Kumagai and Oba's point charges (Phys. Rev. B 89, 195205) in the crystal's calculated static permittivity. Bader charges are from critic2, with the smooth valence density summed in the whole density's basins, so they can differ from all-electron ones. The warm-ups start from neutral atoms' density, which in a charged cell draws a harmless warning from VASP's mixer (BRMIX).", "definitions": "A positive shift is to a higher binding energy. It's that between two peaks of one sample, with one Fermi level, in the limit of few defects. A defect that moves the Fermi level also moves all the peaks together, which isn't counted. A charged defect's own potential is counted, with no screening by free carriers or by a nearby defect of the other sign. The initial-state part is from the Kohn–Sham core level in the ground state, and the screening part is the rest, which is negative where the electrons screen the hole better than at the reference. The final state is the one that an SCF with a closed shell reached, and there are no satellites, widths or intensities. Few atoms lie beside a dilute defect, so a shift doesn't show that its peak could be seen. A small v is a vacancy.", "lab_check": "This method missed its lab check, whose mark was a mean miss of 25%. On 36 shifts of a host's atom with one or two known bonds changed, r²SCAN's mean miss was 0.63 eV, or 56% of the measured shifts' mean size (59% in HSE06 and 52% in PBEsol). Of the 34 that were measured at 0.3 eV or more, it gave 33 the right sign and 1 almost no shift, but it gave the smaller shift of Si–H in silicon the wrong sign. All are lines of O, C, Si, Ge or As, so no metal's line was checked, and none was measured at a lone defect in a bulk crystal. They are of the same bond at a surface, at an interface or in a film, where its strain, screening and charge differ. Our shift was too large in 13 of the 14 where our defect was charged (mostly O–H), and too small in 15 of the 22 where it was neutral. On 6 shifts between two forms of a guest, mostly in heavily doped or implanted samples, r²SCAN's mean miss was 2.55 eV (89%), with every sign right. Most of that miss is from two shifts in SiO₂ between forms of opposite charge, which it made about 2.5 times too large.", "known_error": "In our tests in r²SCAN, a cell about twice as large moved 35 shifts at 16 charged defects by a mean 0.02 eV (1.5% of their mean size) and at most 0.08, and 12 shifts at 6 neutral ones by a mean 0.04 eV (6%) and at most 0.15, at a deep defect in silicon. A cutoff of 600 eV with harder PAW files for the light elements moved 20 shifts by a mean 0.01 eV (0.7%). Like atoms' core levels in the perfect cells differ by up to 0.04 eV, and mostly by under 0.01, so a shift of under 0.1 eV means little. Searching 47 defects again, with three times the random moves, found a state that was over 0.1 eV lower at 5 of their 154 stable charges (3%), all in oxides.", "notes": ["Ru's own line isn't given, as this defect is the reference for Ru's other forms in this crystal.", "With one k-point, atoms that should be alike beside a deep defect in silicon can differ in their places and shifts, and the most shifted of them is the one given. This host's narrow gap probably gives it the same error.", "This PAW file for As freezes the shallow 3d shell that holds the hole, which can put its shifts off, above all beside O or F. "], "lines": [{"line": "As 3d", "atom": "As2", "which": "the As whose bonds the defect changes most, or one of several such, which is on or near a site of its own, 2.4 Å from the nearest part of the defect", "neighbours_in_r²SCAN": "1 Ru at 2.37 Å, 1 Ga at 2.53 Å and 2 In at 2.67 Å", "Bader_charge_in_r²SCAN_e": -0.49, "against": "the line of As in the perfect crystal", "shift_eV": {"r²SCAN": 0.28, "HSE06": 0.32, "PBEsol": 0.23}, "agreement_between_methods": "The three methods agree on the sign. They span 0.09 eV, or 33% of their mean size.", "parts_in_r²SCAN_eV": {"initial_state": 0.43, "screening": -0.15}, "alignment_and_images_included_in_r²SCAN_eV": 0.14, "reference_sites_in_r²SCAN": [{"neighbours": "2 Ga at 2.48 Å and 2 In at 2.63 Å", "Bader_charge_e": -0.69}]}, {"line": "In 3d", "atom": "In17", "which": "of the In at and around the defect, the one with the largest initial-state shift, which is on or near a site of its own, 4.2 Å from the nearest part of the defect", "neighbours_in_r²SCAN": "4 As at 2.62 to 2.67 Å", "Bader_charge_in_r²SCAN_e": 0.7, "against": "the line of In in the perfect crystal", "shift_eV": {"r²SCAN": 0.13, "HSE06": 0.16, "PBEsol": 0.1}, "agreement_between_methods": "The three methods don't settle the sign, as at least one is within 0.1 eV of zero. They span 0.06 eV, or 46% of their mean size.", "parts_in_r²SCAN_eV": {"initial_state": 0.19, "screening": -0.06}, "alignment_and_images_included_in_r²SCAN_eV": 0.14, "reference_sites_in_r²SCAN": [{"neighbours": "4 As at 2.63 Å", "Bader_charge_e": 0.71}]}, {"line": "Ga 2p", "atom": "Ga6", "which": "of the Ga at and around the defect, the one with the largest initial-state shift, which is on or near a site of its own, 4.1 Å from the nearest part of the defect", "neighbours_in_r²SCAN": "4 As at 2.47 to 2.53 Å", "Bader_charge_in_r²SCAN_e": 0.66, "against": "the line of Ga in the perfect crystal", "shift_eV": {"r²SCAN": 0.12, "HSE06": 0.15, "PBEsol": 0.09}, "agreement_between_methods": "The three methods don't settle the sign, as at least one is within 0.1 eV of zero. They span 0.06 eV, or 50% of their mean size.", "parts_in_r²SCAN_eV": {"initial_state": 0.17, "screening": -0.05}, "alignment_and_images_included_in_r²SCAN_eV": 0.14, "reference_sites_in_r²SCAN": [{"neighbours": "4 As at 2.48 Å", "Bader_charge_e": 0.68}]}], "structure_in_r²SCAN": {"shape": "One Ru lies on a 4-fold site of Ga, with 4 As at 2.37 Å.", "largest_force_eV_per_Å": 0.01, "triplet_above_the_closed_shell_at_this_structure_and_k_point_eV": 0.61, "nearest_and_most_shifted_atoms": {"columns": "atom, x, y and z (Å from the defect's middle), Bader charge (e), and initial-state shift (eV; As 3d, Ga 2p and In 3d) from its own site in the perfect crystal, or for one of the defect's own atoms from its reference. The initial-state shifts of Ga and In are rough here, with the d shell frozen, which has moved them by up to 0.6 eV, or more than their size", "rows": ["Ru1 0.000 0.000 0.000 +0.08 –", "As2 0.000 1.985 1.299 -0.49 +0.43", "As3 1.998 0.016 -1.280 -0.49 +0.43", "As4 -1.997 0.017 -1.280 -0.49 +0.43", "As5 0.001 -1.978 1.312 -0.49 +0.44", "Ga6 0.001 -4.135 -0.011 +0.66 +0.19", "In7 -2.060 -2.070 -2.943 +0.69 +0.20", "In8 2.061 -2.070 -2.943 +0.69 +0.21", "Ga9 0.000 4.150 -0.016 +0.66 +0.19", "Ga10 -4.150 0.010 0.043 +0.66 +0.18", "Ga11 4.151 0.010 0.043 +0.66 +0.18", "In12 2.060 2.100 -2.945 +0.69 +0.20", "In13 -2.060 2.101 -2.946 +0.69 +0.20", "In14 -2.086 -2.044 2.975 +0.69 +0.20", "In15 2.087 -2.044 2.974 +0.69 +0.20", "In16 -2.083 2.070 2.969 +0.70 +0.21", "In17 2.084 2.070 2.970 +0.70 +0.21"]}, "primitive_cell_Å": ["4.1530 0.0000 0.0000", "0.0000 4.1530 0.0000", "0.0000 0.0000 5.9224"], "supercell_matrix": [[3, -3, 0], [3, 3, 0], [0, 0, 3]], "nearest_image_Å": 17.6}, "run_times": ["r²SCAN relaxation in VASP, with core levels and a triplet's single point (216 atoms): 2,440 s on 16 vCPUs (AMD EPYC).", "r²SCAN relaxation of the perfect cell in VASP, with core levels (216 atoms): 1,506 s on 16 vCPUs (AMD EPYC).", "r²SCAN single point in VASP, and its Bader charges in critic2, 2 runs (216 atoms): 931 to 1,553 s each on 16 vCPUs (AMD EPYC, Intel Xeon).", "r²SCAN single points without a core hole and with each, in VASP, from a semilocal warm-up, 6 runs (216 atoms): 770 to 2,804 s each on 16 vCPUs (AMD EPYC, Intel Xeon).", "HSE06 single point without a core hole, in VASP, from a semilocal warm-up, 6 runs (216 atoms): 2,165 to 3,733 s each on 16 vCPUs (AMD EPYC, Intel Xeon).", "HSE06 single point with a core hole, in VASP, from a semilocal warm-up, 6 runs (216 atoms): 2,270 to 7,186 s each on 16 vCPUs (AMD EPYC, Intel Xeon).", "PBEsol single points without a core hole and with each, in VASP, from a semilocal warm-up, 6 runs (216 atoms): 400 to 1,661 s each on 16 vCPUs (AMD EPYC, Intel Xeon).", "PBEsol single point without a core hole, in VASP, from a semilocal warm-up (216 atoms): 262 s on 16 vCPUs (AMD EPYC)."]}